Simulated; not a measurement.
{"formula": "Hf3TiRu4", "space_group": "Pmmm", "property": "electric field gradients and quadrupole couplings", "method": {"name": "r²SCAN", "program": "dft", "known_error": "In our tests on 74 crystals, 83 quadrupole couplings of various elements lay typically 10% from the measured ones, and within 25% four times in five, though small ones can be far off."}, "notes": ["The gradients are for atoms at rest. Vzz is the tensor's principal value of largest size. A coupling is the size of eQVzz/h, for the isotope's tabulated quadrupole moment Q (Stone, IAEA, INDC(NDS)-0833, 2021). A site's number counts its element's sites in the structure's order.", "Spin–orbit coupling is left out, which can move the gradients at and beside Hf. In our tests it moved some heavy elements' by next to nothing, and Bi's in Bi₂Se₃ by over half."], "caution": "Some of these results are doubtful; see the notes after them.", "structure": {"cell": {"a": 3.198, "b": 4.517, "c": 9.014}, "sites": [["Hf", "1a", 0, 0, 0], ["Hf", "2r", 0, 0.5, 0.255], ["Ti", "1c", 0, 0, 0.5], ["Ru", "1f", 0.5, 0.5, 0], ["Ru", "1h", 0.5, 0.5, 0.5], ["Ru", "2s", 0.5, 0, 0.2573]], "relaxed_in": "r²SCAN", "starting_structure": "a calculated one from the Alexandria database"}, "values": {"sites": {"Hf1": {"Vzz_1e21_V_per_m2": 1.75, "asymmetry": 0.26, "isotope": "177Hf", "quadrupole_coupling_size_MHz": 143, "highest_NQR_line_MHz": 30.3}, "Hf2": {"Vzz_1e21_V_per_m2": null}, "Ti": {"Vzz_1e21_V_per_m2": -0.51, "asymmetry": 0.38, "Vzz_axis": "along c", "isotope": "49Ti", "quadrupole_coupling_size_MHz": 3.05, "highest_NQR_line_MHz": 0.644}, "Ru1": {"Vzz_1e21_V_per_m2": -1.13, "asymmetry": 0.8, "isotope": "101Ru", "quadrupole_coupling_size_MHz": 12.6, "highest_NQR_line_MHz": 3.43}, "Ru2": {"Vzz_1e21_V_per_m2": -2.6, "asymmetry": 0.35, "isotope": "101Ru", "quadrupole_coupling_size_MHz": 28.9, "highest_NQR_line_MHz": 8.48}, "Ru3": {"Vzz_1e21_V_per_m2": -0.55, "asymmetry": 0.07, "isotope": "101Ru", "quadrupole_coupling_size_MHz": 6.1, "highest_NQR_line_MHz": 1.83}}}, "ground_state": {"method": "r²SCAN", "program": "dft", "energy_above_hull_meV_per_atom": 25, "magnetic_order": "none"}, "notes_on_the_results": {"notes": ["In 10²¹ V/m², Vzz comes out as +0.32 (asymmetry 0.58) at Hf2. That isn't given as a value, since it changes much with the k-points.", "At Hf1, Ru1, Ru2 and Ru3, a coarser mesh of k-points may change the gradient by up to a quarter, or by 0.04 × 10²¹ V/m² where it is small.", "Where the asymmetry is near 1, Vzz's sign and axis say little."]}, "run_times": {"this_property": ["r²SCAN single point with electric field gradients, 2 runs (8 atoms): 19 s (1,400 k-points) and 31 s (3,080 k-points) on 16 vCPUs (AMD EPYC)."]}}